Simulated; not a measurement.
{"formula": "Co3TeO6", "space_group": "R3", "property": "altermagnetism and spin splitting", "method": {"name": "r²SCAN+U (U = 2.3 eV on Co)", "program": "dft", "known_error": "Its classing of a given order agreed with a second analysis for all 137 antiferromagnets in our tests, so it is as sure as the calculated order and structure."}, "notes": ["These values belong to the calculated collinear order, which may well not be the real one, and another order would have others.", "The values leave out spin–orbit coupling.", "The remaining notes are on the crystal's structure and ground state.", "In our tests on oxides, the gap in r²SCAN with a U missed measured ones by 0.5 eV on average, and was about as often too wide as too narrow.", "r²SCAN+U can choose the wrong magnetic order, or give one to a crystal that really has none."], "caution": "The crystal's structure or ground state is in some doubt; see the notes after the results.", "structure": {"cell": {"a": 5.208, "c": 13.8}, "sites": [["Co", "3a", 0, 0, 0], ["Co", "3a", 0, 0, 0.2141], ["Co", "3a", 0, 0, 0.4925], ["Te", "3a", 0, 0, 0.7029], ["O", "9b", 0.033, 0.3347, 0.7736], ["O", "9b", 0.0468, 0.6756, 0.2802]], "relaxed_in": "r²SCAN+U (U = 2.3 eV on Co)", "starting_structure": "a calculated one from the Open Quantum Materials Database"}, "values": {"is_altermagnet": false, "largest_spin_moment_within_a_sphere_μB": 2.59}, "measured": ["Measured: ordered moment 2.87 μB (for Co, 1.5 K, neutron powder diffraction)."], "ground_state": {"method": "r²SCAN+U", "program": "dft", "energy_above_hull_meV_per_atom": 7, "magnetic_order": "antiferromagnetic", "kind_of_order_is_decided_in_this_method": false}, "notes_on_the_results": {"notes": ["In the calculated order, spins are parallel out to 3.10 Å, and opposed in all of the Co1–Co2 pairs at 3.43 Å and in none of the Co1–Co3 pairs at 3.72 Å. An element's sites are numbered as they come in the structure. The real crystal's pattern can be another.", "It isn't an altermagnet, since a translation takes one spin's atoms to the other's, which makes the two spins' bands the same at every k-point. None of the orders that were searched is one.", "The remaining notes are on the crystal's structure and ground state.", "The crystal lies 7 meV per atom above another structure of this formula, a measured one (COD 2015468) in space group C2/c.", "The magnetic order is undecided, since the lowest states are too close to rank with confidence.", "The gap depends on the order: in r²SCAN+U and on the same k-points, another state, with a net moment of 3.0 μB per formula unit, has a gap that is 0.21 eV narrower."]}}